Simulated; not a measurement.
{"subject": "A step of wet etching: the Ga–O bond of GaF₂(H₂O)–OGa(OH)₂(H₂O), attacked in water by HCl, with 3 further water molecules", "context": "The cluster is a free molecule that stands for one site of Ga₂O₃, with no lattice to hold it. A metal starts with at most four neighbours here, fewer than it has in many solids, and so may react far more easily than its film. Its levels include its uptake of water, which is taken to be fast, so they aren't like for like with a nonmetal's. It can take up only the case's own few waters, which it shares with any second metal, so it may still have too few. The etchant is met in hydrochloric acid and the SC-2 clean. Clusters and etchants are crossed systematically, so this needn't be a workable etch, and one step's rate isn't a film's etch rate.", "cluster_smiles": "[OH][Ga]([OH])(<-[OH2])[O:2][Ga:1](<-[OH2])([F])[F]", "etchant_smiles": "[ClH:3]", "numbered_atoms": "1 is the centre, 2 leaves it, and 3 or an atom like it attacks. Protons on N, O, S and halogens are free to move, so the names are of the starting forms.", "total_charge": 0, "method": {"search": "A learned potential (OrbMol-v2), with a correction for the solvent that we fitted to DFT, searched at random for the complexes, intermediates and saddles, with protons passing directly or by way of the other molecules. It kept only paths on which the named etchant breaks the named bond, though a water may bind the centre too, and which leave the cluster's other bonds whole. So an attack by another of the molecules, on another bond or on a capping group may be faster. It also left out structures with a further bridge to a metal, which can be much lower. Most of that search ran on a quicker network that we taught to copy the potential, which then refined the lowest. A second search tried more of the waters on each metal, and other ways of sharing them and their protons, at the minima and saddles of the likelier paths, and a third did so again at those that then seemed to decide the barrier. DFT converged those that seemed clearly lower, and ωB97M-V chose among them. B3LYP-D4 binds each of a metal's ligands about 10 kJ/mol more weakly than ωB97M-V. That, and its liking for H₃O⁺, were then allowed for in choosing those forms, the paths and the side wells. All structures are closed shells, so no path by way of radicals, or of the solid's own electrons and holes, was searched.", "structures_and_vibrations": "B3LYP-D4 in PySCF, in a C-PCM continuum of water with SMD's radii (but at least 2 Å for metals), then converged the lowest candidates, followed each saddle downhill to both its ends by relaxations in short steps, and gave the vibrations, by differences of its forces. Its basis is def2-SVP on H to F, and def2-TZVP on heavier atoms without the main groups' f functions, with diffuse functions on N, chalcogens and halogens. Every structure, vibration and energy here is from DFT or beyond. ", "energies": "Final energies are single points by PySCF, in the def2-TZVPD basis with density fitting, in SMD's continuum of water at 25 °C, with SMD18's radii for Br and I and at least 2 Å for each metal. Elements past Kr have def2's scalar-relativistic core potentials, and there is no other relativity, no spin–orbit coupling and no counterpoise correction. The second continuum is C-PCM, with 1.2 times the van der Waals radii (1.32 Å for H, and at least 2.4 Å for metals) and no surface tensions. The values in a vacuum are on the same structures. There most ions with two or more negative charges don't bind their last electrons, which only the basis holds in. CCSD(T) is a composite estimate of its basis limit in a vacuum, with ωB97M-V's solvation energy added: Hartree–Fock in quadruple zeta, MP2's correlation extrapolated from triple and quadruple zeta (both by PySCF), and Psi4's DLPNO-CCSD(T) less its local MP2 in triple zeta, with its normal cut-offs, but for a tight one on pairs and looser ones on triples. The bases are jun-cc-pV(n+d)Z for H, B to F and Al to Cl, cc-pwCVnZ for the d block, and aug-cc-pwCVnZ less its highest diffuse shell for the heavier p block, with core potentials from Cu on. The d block's outer cores and the heavier p block's d shells are correlated, and other cores are frozen. On 14 small reactions of ours, the local approximation was 0.014 eV (0.6% of their mean size) from canonical CCSD(T) on average, and at most 0.04 eV (3%), and bound every complex a little too weakly.", "charges_and_bond_orders": "Charges, Wiberg's bond orders (both in intrinsic atomic orbitals) and frontier levels are ωB97M-V's in SMD. Atoms are numbered by their lines in that point's own structure, and angles are in degrees.", "free_energies": "A free energy adds to each method's energy the zero-point and thermal terms of a rigid rotor and harmonic oscillator, with Grimme's free-rotor entropy for soft modes, at 1 mol/L. Each state is the lowest arrangement that was found for it, with no symmetry number or entropy of conformers, so values are for one bond. Changes of conformer and of hydrogen bonds, the moves of protons away from an intermediate's centre or within the reactants' and products' complexes, and a metal's uptake of water are all taken to be fast.", "barriers_and_rates": "The barrier is the largest rise in free energy along the path, from the separate reactants, their complex, or any intermediate that is reached before that rise's top. B3LYP-D4, with estimated thermal terms, judges which minima off the path are so reached. But where such a minimum seemed deep enough to raise the barrier, and its way in lay within about 30 kJ/mol of that top, ωB97M-V at 25 °C settles it for all methods. Every method's barrier is along the path that is lowest by ωB97M-V, which needn't be its own lowest. Rates are Eyring's, with no tunnelling or recrossing. The continuum is that of pure water at 25 °C at every temperature, which is a rough stand-in for a hot or concentrated bath, and its own entropy is counted in the energy. Bringing molecules together costs a gas's entropy here, so a barrier from the separate reactants probably grows too fast with temperature, by roughly 15 kJ/mol in 100 K, and these rates give no reliable activation energy."}, "known_errors": "These calculations missed their check against measurements, in every method. On 31 measured rates of molecules in water, ωB97M-V's barriers are 13 kJ/mol (17%) off on average, which is over a hundredfold in rate. It orders 49 of 53 clearly different pairs of molecules' rates rightly, but its differences are about as far off as the measured ones are large. Against 19 etch rates of Si, Ge and their compounds, each taken as one site's barrier, it's 27 kJ/mol (30%) off, and orders only 16 of 21 clear pairs rightly, so it doesn't predict selectivities. Its 22 activation energies are 30 kJ/mol (51%) too low on average. No molecule tested an oxidation, fluoride's attack on Si, or any bond of Si or Ge but Si–O, and nothing tested HfO₂, ZrO₂, a low-k film or any III–V compound but AlN. For metals, ωB97M-V's barriers are 15 kJ/mol (29%) too low on average for eight exchanges on dissolved Al and Ga. Against nine etch rates of metals' oxides they are 44 (54%) too low, and order only 8 of 14 clear pairs rightly. In our own tests, three new searches in place of the one, with an earlier and less thorough way of following them up, moved 102 barriers by 4 kJ/mol (6%) on average, 13 of them by over 10, and by at most 26. Converging and vibrating the structures again in a triple-zeta basis on every atom moved 21 smaller cases' barriers by 1.2 kJ/mol (1.4%) on average, and by at most 4. The forces leave out the grid's response. Adding it, on a finer grid, moved 34 structures' free energies by 0.3 kJ/mol on average (0.4% of a typical barrier), and by at most 3.", "separate_reactants": {"about": "The zero of every level is the cluster alone at 1 mol/L, and the etchant together with its waters at 1 mol/L, each in the continuum. That leaves out the coming together of Cl⁻ and H₃O⁺ from a dilute bath, whose free energy is +22 kJ/mol by ωB97M-V at 1 mol/L, from three waters round each. The cluster's form has OH(Ga) and OH(Ga)(Ga) in place of the named form's O(Ga)(Ga) and OH₂(Ga), since none was found that is clearly lower by ωB97M-V. Its metal has taken up no more water there, so the other levels include any that it then binds.", "cluster": {"centre": "Ga6", "centre's_charge": 1.52, "centre's_neighbours": [{"atoms": "Ga6–O5", "group": "OH(Ga), which leaves", "length_ang": 1.897, "bond_order": 0.49, "charge": -0.82, "hydrogen_bonds_accepted": 0}, {"atoms": "Ga6–O7", "group": "OH", "length_ang": 1.843, "bond_order": 0.63, "charge": -0.86, "hydrogen_bonds_accepted": 1, "angle_from_the_leaving_atom": 102}, {"atoms": "Ga6–F8", "group": "F", "length_ang": 1.805, "bond_order": 0.6, "charge": -0.63, "hydrogen_bonds_accepted": 0, "angle_from_the_leaving_atom": 109}, {"atoms": "Ga6–F9", "group": "F", "length_ang": 1.805, "bond_order": 0.6, "charge": -0.63, "hydrogen_bonds_accepted": 0, "angle_from_the_leaving_atom": 108}], "highest_filled_eV": -11.166, "lowest_empty_eV": 0.209}, "etchant_with_its_waters": {"molecules": "Cl⁻ + H₃O⁺ + 2 H₂O", "highest_filled_eV": -9.665}}, "mechanism": "binding first: the metal takes a new group, beside its waters or in place of one, and the bond breaks afterwards", "lowest_path_found": [{"point": "the reactants' complex", "molecules": "Ga₂H₁₃O₈F₂⁺ + Cl⁻", "free_energy_at_25_C_kJ_per_mol": {"ωB97M-V": -59.4, "PBE0-D3(BJ)": -36.5, "r²SCAN-D4": -59.6, "LC-ωPBE-D3(BJ)": -42.1, "ωB97M-V in C-PCM": -71.9}, "energy_without_thermal_terms_by_ωB97M-V_kJ_per_mol": -140.5, "centre": "Ga6", "centre's_charge": 1.38, "centre's_neighbours": [{"atoms": "Ga6–O5", "group": "OH(Ga), which leaves", "length_ang": 1.978, "bond_order": 0.42, "charge": -0.82, "hydrogen_bonds_accepted": 0}, {"atoms": "Ga6–O7", "group": "OH₂", "length_ang": 2.079, "bond_order": 0.33, "charge": -0.67, "hydrogen_bonds_accepted": 0, "angle_from_the_leaving_atom": 86}, {"atoms": "Ga6–F8", "group": "F", "length_ang": 1.852, "bond_order": 0.53, "charge": -0.66, "hydrogen_bonds_accepted": 0, "angle_from_the_leaving_atom": 171}, {"atoms": "Ga6–F9", "group": "F", "length_ang": 1.892, "bond_order": 0.46, "charge": -0.62, "hydrogen_bonds_accepted": 1, "angle_from_the_leaving_atom": 90}, {"atoms": "Ga6–O12", "group": "OH₂", "length_ang": 2.034, "bond_order": 0.39, "charge": -0.71, "hydrogen_bonds_accepted": 0, "angle_from_the_leaving_atom": 92}, {"atoms": "Ga6–O13", "group": "OH₂", "length_ang": 2.07, "bond_order": 0.34, "charge": -0.69, "hydrogen_bonds_accepted": 0, "angle_from_the_leaving_atom": 86}]}, {"point": "saddle 1", "what": "Between the two ends of its descents, Ga6–Cl10 forms.", "unstable_mode_per_cm": "44i", "that_mode_mostly_changes": ["Ga6–Cl10"], "free_energy_at_25_C_kJ_per_mol": {"ωB97M-V": -23.3, "PBE0-D3(BJ)": -13.2, "r²SCAN-D4": -24.2, "LC-ωPBE-D3(BJ)": -10.9, "ωB97M-V in C-PCM": -24.7}, "energy_without_thermal_terms_by_ωB97M-V_kJ_per_mol": -102.5, "centre": "Ga6", "centre's_charge": 1.39, "centre's_neighbours": [{"atoms": "Ga6–O5", "group": "OH(Ga), which leaves", "length_ang": 1.901, "bond_order": 0.49, "charge": -0.81, "hydrogen_bonds_accepted": 0}, {"atoms": "Ga6–O7", "group": "OH", "length_ang": 1.817, "bond_order": 0.74, "charge": -0.92, "hydrogen_bonds_accepted": 0, "angle_from_the_leaving_atom": 121}, {"atoms": "Ga6–F8", "group": "F", "length_ang": 1.829, "bond_order": 0.54, "charge": -0.6, "hydrogen_bonds_accepted": 1, "angle_from_the_leaving_atom": 110}, {"atoms": "Ga6–F9", "group": "F", "length_ang": 1.852, "bond_order": 0.5, "charge": -0.61, "hydrogen_bonds_accepted": 1, "angle_from_the_leaving_atom": 99}, {"atoms": "Ga6–Cl10", "group": "Cl", "length_ang": 3.087, "bond_order": 0.2, "charge": -0.71, "hydrogen_bonds_accepted": 2, "angle_from_the_leaving_atom": 70}]}, {"point": "intermediate 1", "what": "an intermediate with the bond whole, and a new group other than water on the metal", "molecules": "Ga₂H₁₁O₇ClF₂ + H₂O", "free_energy_at_25_C_kJ_per_mol": {"ωB97M-V": -64.5, "PBE0-D3(BJ)": -41.3, "r²SCAN-D4": -64.3, "LC-ωPBE-D3(BJ)": -47.7, "ωB97M-V in C-PCM": -78.6}, "energy_without_thermal_terms_by_ωB97M-V_kJ_per_mol": -142.7, "centre": "Ga6", "centre's_charge": 1.22, "centre's_neighbours": [{"atoms": "Ga6–O5", "group": "OH(Ga), which leaves", "length_ang": 2.014, "bond_order": 0.4, "charge": -0.82, "hydrogen_bonds_accepted": 0}, {"atoms": "Ga6–F8", "group": "F", "length_ang": 1.899, "bond_order": 0.45, "charge": -0.63, "hydrogen_bonds_accepted": 1, "angle_from_the_leaving_atom": 86}, {"atoms": "Ga6–F9", "group": "F", "length_ang": 1.915, "bond_order": 0.43, "charge": -0.62, "hydrogen_bonds_accepted": 1, "angle_from_the_leaving_atom": 87}, {"atoms": "Ga6–Cl10", "group": "Cl", "length_ang": 2.307, "bond_order": 0.71, "charge": -0.51, "hydrogen_bonds_accepted": 0, "angle_from_the_leaving_atom": 174}, {"atoms": "Ga6–O12", "group": "OH₂", "length_ang": 2.047, "bond_order": 0.37, "charge": -0.7, "hydrogen_bonds_accepted": 0, "angle_from_the_leaving_atom": 92}, {"atoms": "Ga6–O13", "group": "OH₂", "length_ang": 2.112, "bond_order": 0.32, "charge": -0.68, "hydrogen_bonds_accepted": 0, "angle_from_the_leaving_atom": 85}]}, {"point": "saddle 2", "what": "Between the two ends of its descents, Ga6–O5 breaks.", "unstable_mode_per_cm": "106i", "that_mode_mostly_changes": ["O5–Ga6"], "free_energy_at_25_C_kJ_per_mol": {"ωB97M-V": -30.7, "PBE0-D3(BJ)": -11.8, "r²SCAN-D4": -33.7, "LC-ωPBE-D3(BJ)": -15.4, "ωB97M-V in C-PCM": -41.1}, "energy_without_thermal_terms_by_ωB97M-V_kJ_per_mol": -112.7, "centre": "Ga6", "centre's_charge": 1.24, "centre's_neighbours": [{"atoms": "Ga6–O5", "group": "OH(Ga), which leaves", "length_ang": 2.741, "bond_order": 0.11, "charge": -0.85, "hydrogen_bonds_accepted": 1}, {"atoms": "Ga6–F8", "group": "F", "length_ang": 1.871, "bond_order": 0.48, "charge": -0.62, "hydrogen_bonds_accepted": 1, "angle_from_the_leaving_atom": 75}, {"atoms": "Ga6–F9", "group": "F", "length_ang": 1.882, "bond_order": 0.46, "charge": -0.61, "hydrogen_bonds_accepted": 1, "angle_from_the_leaving_atom": 82}, {"atoms": "Ga6–Cl10", "group": "Cl", "length_ang": 2.228, "bond_order": 0.81, "charge": -0.45, "hydrogen_bonds_accepted": 0, "angle_from_the_leaving_atom": 165}, {"atoms": "Ga6–O12", "group": "OH₂", "length_ang": 2.043, "bond_order": 0.36, "charge": -0.69, "hydrogen_bonds_accepted": 0, "angle_from_the_leaving_atom": 63}, {"atoms": "Ga6–O13", "group": "OH₂", "length_ang": 1.99, "bond_order": 0.42, "charge": -0.71, "hydrogen_bonds_accepted": 0, "angle_from_the_leaving_atom": 90}]}, {"point": "the products' complex", "molecules": "GaH₃O₂ClF₂⁻ + GaH₆O₄⁺ + 2 H₂O", "free_energy_at_25_C_kJ_per_mol": {"ωB97M-V": -33.7, "PBE0-D3(BJ)": -30.7, "r²SCAN-D4": -38.9, "LC-ωPBE-D3(BJ)": -27.0, "ωB97M-V in C-PCM": -34.1}, "energy_without_thermal_terms_by_ωB97M-V_kJ_per_mol": -109.4, "centre": "Ga6", "centre's_charge": 1.24, "centre's_neighbours": [{"atoms": "Ga6–O5", "group": "OH₂(Ga), which leaves", "length_ang": 3.515, "bond_order": 0, "charge": -0.73, "hydrogen_bonds_accepted": 0}, {"atoms": "Ga6–O7", "group": "OH", "length_ang": 1.882, "bond_order": 0.57, "charge": -0.86, "hydrogen_bonds_accepted": 1}, {"atoms": "Ga6–F8", "group": "F", "length_ang": 1.902, "bond_order": 0.46, "charge": -0.63, "hydrogen_bonds_accepted": 1}, {"atoms": "Ga6–F9", "group": "F", "length_ang": 1.877, "bond_order": 0.47, "charge": -0.6, "hydrogen_bonds_accepted": 1}, {"atoms": "Ga6–Cl10", "group": "Cl", "length_ang": 2.222, "bond_order": 0.82, "charge": -0.44, "hydrogen_bonds_accepted": 0}, {"atoms": "Ga6–O12", "group": "OH₂", "length_ang": 2.119, "bond_order": 0.32, "charge": -0.71, "hydrogen_bonds_accepted": 0}]}], "barrier": {"at_25_C_kJ_per_mol": {"ωB97M-V": 36.0, "PBE0-D3(BJ)": 29.5, "r²SCAN-D4": 35.4, "LC-ωPBE-D3(BJ)": 32.3, "ωB97M-V in C-PCM": 47.2}, "range_over_the_methods_kJ_per_mol": 17.7, "that_range_as_percent_of_ωB97M-V's_barrier": 49, "by_ωB97M-V_it_runs": "from the reactants' complex to saddle 1", "its_parts_by_ωB97M-V_kJ_per_mol": {"energy_in_a_vacuum": 60.5, "the_continuum": -22.5, "zero_point_energy": -2.9, "thermal_enthalpy": -2.1, "minus_T_times_entropy": 3.1}, "the_same_rise_by_the_structures'_B3LYP-D4_kJ_per_mol": 22.0}, "rates": [{"celsius": 25, "barrier_by_ωB97M-V_kJ_per_mol": 36.0, "log10_of_the_rate_per_second_with_1_mol_per_L_of_etchant_with_its_parts_together": {"ωB97M-V": 6.5, "PBE0-D3(BJ)": 7.6, "r²SCAN-D4": 6.6, "LC-ωPBE-D3(BJ)": 7.1, "ωB97M-V in C-PCM": 4.5}}, {"celsius": 80, "barrier_by_ωB97M-V_kJ_per_mol": 36.9, "log10_of_the_rate_per_second_with_1_mol_per_L_of_etchant_with_its_parts_together": {"ωB97M-V": 7.4, "PBE0-D3(BJ)": 8.3, "r²SCAN-D4": 7.5, "LC-ωPBE-D3(BJ)": 7.9, "ωB97M-V in C-PCM": 5.8}}], "net_reaction": {"about": "That bond's reaction with the neutral reagent, between separate molecules in the continuum with no explicit water, each at 1 mol/L but for water, which is pure. The form of [OH][Ga]([OH])(<-[OH2])[O][Ga](<-[OH2])([F])[F] that is used has OH(Ga) and OH(Ga)(Ga) in place of the named form's O(Ga)(Ga) and OH₂(Ga), since none was found that is clearly lower by ωB97M-V. Against eight measured equilibria, ωB97M-V's net reactions are 28 kJ/mol (109%) too favourable for the four in which HF replaces a borate's OH, and 6 (47%) off on average for the rest.", "smiles": "Cl + [OH][Ga]([OH])(<-[OH2])[O][Ga](<-[OH2])([F])[F] >> [OH2]->[Ga]([F])([F])[Cl] + [OH][Ga]([OH])([OH])<-[OH2]", "free_energy_at_25_C_kJ_per_mol": {"ωB97M-V": -22.8, "PBE0-D3(BJ)": -20.6, "r²SCAN-D4": -17.7, "LC-ωPBE-D3(BJ)": -18.0, "CCSD(T)": -24.3, "ωB97M-V in C-PCM": -10.8}, "energy_without_thermal_terms_by_ωB97M-V_kJ_per_mol": -12.0}, "starts_in_the_search": 12235, "series": ["MF₂(H₂O)–OM(OH)₂(H₂O), in which what changes is the element M", "GaF₂(H₂O)–OGa(OH)₂(H₂O) with each etchant"], "structures_ang": {"the separate cluster": ["O -1.536 -0.077 2.347", "Ga -1.036 0.659 0.760", "O -2.052 2.015 0.098", "O 0.822 1.184 0.981", "O -0.720 -0.676 -0.586", "Ga 0.886 -1.374 -1.318", "O 2.174 -0.448 -0.379", "F 0.896 -1.105 -3.102", "F 0.901 -3.151 -1.006", "H -2.483 0.042 2.518", "H -1.787 2.253 -0.804", "H 1.123 1.250 1.904", "H 1.484 0.568 0.464", "H 2.864 -0.064 -0.943", "H -1.536 -1.076 -0.933"], "the reactants' complex": ["O 2.234 0.413 -0.969", "Ga 0.977 -0.926 -1.291", "O 1.079 -2.405 -2.368", "O 1.857 -2.035 0.243", "O -0.560 -0.595 -0.187", "Ga -0.977 1.142 0.660", "O -2.978 0.665 0.357", "F -1.566 2.634 1.587", "F -0.859 1.998 -1.022", "Cl 1.762 -0.721 3.058", "O 0.066 0.303 -2.744", "O 0.988 1.529 1.017", "O -1.107 0.071 2.426", "H 2.320 1.015 -1.723", "H 0.709 -2.236 -3.247", "H 1.822 -1.626 1.149", "H 1.505 -2.935 0.342", "H -3.147 0.146 -0.448", "H -3.564 1.440 0.307", "H -0.739 -1.335 0.414", "H -0.360 1.042 -2.226", "H -0.650 -0.132 -3.235", "H 1.552 1.212 0.233", "H 1.329 0.990 1.772", "H -0.224 -0.268 2.747", "H -1.468 0.612 3.149"], "saddle 1": ["O -0.298 0.047 2.170", "Ga 0.959 -0.876 1.018", "O 2.492 -1.652 1.637", "O -0.129 -2.629 1.191", "O 0.347 -0.782 -0.791", "Ga -1.372 -0.940 -1.587", "O -1.560 -1.520 -3.299", "F -2.444 0.438 -1.042", "F -2.038 -2.324 -0.551", "Cl 0.311 1.155 -3.106", "O 1.949 0.885 0.858", "O -1.439 1.935 0.957", "O 0.731 2.768 -0.512", "H -0.990 -0.521 2.549", "H 2.384 -2.606 1.761", "H -0.383 -2.879 2.095", "H -0.954 -2.643 0.637", "H 0.815 -0.121 -1.348", "H -1.117 -0.885 -3.885", "H -1.913 1.454 0.241", "H 1.531 1.632 0.328", "H 2.864 0.793 0.549", "H -0.705 2.392 0.483", "H -0.785 0.852 1.700", "H 1.146 3.636 -0.632", "H 0.598 2.390 -1.419"], "intermediate 1": ["O -0.749 -2.033 2.723", "Ga -0.602 -1.234 1.075", "O -1.398 -1.755 -0.538", "O -2.229 -0.040 1.550", "O 0.488 0.304 0.736", "Ga 1.252 0.903 -1.029", "O -2.394 1.964 -0.136", "F 0.109 2.409 -0.856", "F 2.327 -0.680 -0.972", "Cl 2.284 1.702 -2.932", "O 1.111 -2.328 0.557", "O -0.188 -0.090 -2.089", "O 2.686 1.905 0.155", "H -0.021 -2.653 2.871", "H -2.352 -1.586 -0.543", "H -2.218 0.321 2.451", "H -2.328 0.745 0.921", "H -2.891 1.712 -0.929", "H -1.470 2.137 -0.450", "H 0.105 1.085 1.164", "H 0.912 -3.165 0.107", "H 1.662 -1.784 -0.079", "H 0.168 -0.553 -2.864", "H -0.713 -0.784 -1.548", "H 3.524 2.080 -0.308", "H 2.924 1.419 0.964"], "saddle 2": ["O -0.906 -2.176 2.608", "Ga -0.535 -1.190 1.096", "O -1.238 -1.620 -0.599", "O -2.222 -0.006 1.483", "O 0.599 0.303 1.051", "Ga 1.431 0.859 -1.500", "O -2.119 2.026 -0.205", "F 0.436 2.357 -0.985", "F 2.093 -0.898 -1.375", "Cl 2.507 1.610 -3.301", "O 1.197 -2.292 0.618", "O 2.710 1.319 0.024", "O -0.237 0.041 -2.216", "H -0.206 -2.820 2.787", "H -2.201 -1.517 -0.621", "H -2.272 0.319 2.397", "H -2.229 0.805 0.889", "H -2.437 2.878 0.128", "H -1.183 2.181 -0.476", "H 0.100 1.110 1.246", "H 1.013 -3.206 0.352", "H 1.619 -1.851 -0.169", "H 2.140 0.911 0.740", "H 3.538 0.810 0.000", "H -0.921 0.707 -2.397", "H -0.678 -0.661 -1.576"], "the products' complex": ["O -1.235 -2.644 2.143", "Ga -0.360 -1.686 0.872", "O 0.788 -2.575 -0.248", "O -1.604 -0.911 -0.382", "O 0.549 -0.165 1.613", "Ga 1.435 0.933 -1.606", "O 2.336 0.582 0.009", "F 0.708 2.525 -0.860", "F -0.300 0.441 -2.125", "Cl 2.582 1.785 -3.308", "O -3.069 0.852 0.809", "O 1.909 -1.074 -2.095", "O -0.729 2.139 1.315", "H -1.626 -2.072 2.821", "H 1.424 -3.138 0.220", "H -2.253 -0.253 0.048", "H -1.138 -0.404 -1.110", "H 1.351 0.117 0.999", "H 2.985 -0.129 -0.099", "H -0.006 0.669 1.654", "H -2.322 1.468 1.013", "H -3.669 1.346 0.229", "H 1.495 -1.691 -1.410", "H 1.561 -1.357 -2.955", "H -0.211 2.381 0.502", "H -0.600 2.860 1.950"]}, "run_times": ["search by a learned potential (OrbMol-v2) plus a model of solvation (26 atoms): 893 s on 32 vCPUs (AMD EPYC).", "convergence of saddles, with the descents to their ends, by B3LYP-D4 in C-PCM water, in PySCF, 4 runs (26 atoms): 511 to 1,000 s each on 16 vCPUs (AMD EPYC, Intel Xeon).", "relaxation of the lowest candidates by B3LYP-D4 in C-PCM water, in PySCF, 5 runs (26 atoms): 510 to 660 s each on 16 vCPUs (AMD EPYC, Intel Xeon).", "search by a learned potential (OrbMol-v2) plus a model of solvation, 9 runs (11 to 26 atoms): 48 to 1,342 s each on 16 vCPUs (AMD EPYC, Intel Xeon).", "vibrations by B3LYP-D4 in C-PCM water, in PySCF, 7 runs (26 atoms): 544 to 1,431 s each on 32 vCPUs (AMD EPYC, Intel Xeon).", "def2-TZVPD single points in PySCF, in four functionals in SMD water, and in ωB97M-V also in C-PCM and a vacuum, 9 runs (26 atoms): 683 to 989 s each on 8 vCPUs (AMD EPYC, Intel Xeon).", "relaxation of the lowest candidates by B3LYP-D4 in C-PCM water, in PySCF, 2 runs (15 atoms): 242 to 435 s each on 8 vCPUs (AMD EPYC).", "vibrations by B3LYP-D4 in C-PCM water, in PySCF, 2 runs (15 atoms): 246 to 331 s each on 16 vCPUs (AMD EPYC).", "def2-TZVPD single points in PySCF, in four functionals in SMD water, and in ωB97M-V also in C-PCM and a vacuum, 6 runs (2 to 15 atoms): 9 to 413 s each on 4 vCPUs (AMD EPYC).", "relaxation of the lowest candidates by B3LYP-D4 in C-PCM water, in PySCF, 4 runs (2 to 11 atoms): 16 to 324 s each on 4 vCPUs (AMD EPYC).", "vibrations by B3LYP-D4 in C-PCM water, in PySCF, 4 runs (2 to 11 atoms): 7 to 170 s each on 4 vCPUs (AMD EPYC).", "search by a learned potential (OrbMol-v2) plus a model of solvation, 3 runs (2 to 10 atoms): 9 to 220 s each on 4 vCPUs (AMD EPYC)."]}